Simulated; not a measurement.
{"formula": "BaIn2Ge2", "space_group": "I4/mmm", "property": "orbital make-up of the electronic states", "method": {"name": "r²SCAN, with Löwdin's projections of the states", "program": "our DFT code", "known_error": "In our tests on 61 crystals, our DFT code and VASP agreed within 0.05 eV on a centre and 1 point on a share nine times in ten, but another choice of orbitals often changes a share by 10 to 60% of itself, and typically moves a centre by 0.1 eV, or by 0.3 for an early metal's d and 0.7 for a metal's p."}, "notes": ["Our DFT code projects the states on free atoms' orbitals, made orthogonal by Löwdin's method, and our own script averages over energy, so counts and shares are approximate.", "A shell's centre is the mean energy of the middle 80% of its filled states, over all its element's atoms, and its marks are the means around their 10% and 90% points. Its count includes its share of the bonds, so a formally empty shell has one too.", "Energies are from the Fermi level, and states are counted down to −17 eV. A shell may have gaps between its marks, so its centre is a mean and needn't be a level. Weight in a distant band can pull a mark far out, and the centre too.", "Densities of states are of both spins, and are converged to about 5%, except beside narrow peaks and in dips. Those at the Fermi level are averaged over about 0.1 eV, so beside a steep edge they take in its tail.", "The rest of the states lies in shells that aren't named, such as most elements' outer s, or in no orbital, as between the atoms. Most metals' empty p shells aren't projected on, so their neighbours' counts and shares take in part of that weight.", "The empty d shell of Ba is projected on for the shares, and not for the counts.", "The d shell of Ba is wide enough to take in part of the neighbours' states, so its weight at the Fermi level can be too high.", "These states are calculated without spin–orbit coupling, which would split Ba 5p and In 5p."], "caution": "The crystal's structure or ground state is in some doubt; see the notes after the results.", "structure": {"cell": {"a": 5.039, "c": 10.684}, "sites": [["Ba", "2a", 0, 0, 0], ["In", "4e", 0, 0, 0.3666], ["Ge", "4d", 0, 0.5, 0.25]], "relaxed_in": "r²SCAN", "starting_structure": "a calculated one from the Open Quantum Materials Database"}, "values": {"filled_shells": {"Ba 5p": {"electrons_per_atom": 6.0, "centre_eV": -14.23, "lower_mark_eV": -14.3, "upper_mark_eV": -13.8}, "In 5s": {"electrons_per_atom": 1.1, "centre_eV": -6.1, "lower_mark_eV": -9.9, "upper_mark_eV": -2.7}, "In 5p": {"electrons_per_atom": 2.2, "centre_eV": -3.66, "lower_mark_eV": -9.7, "upper_mark_eV": -0.9}, "Ge 4s": {"electrons_per_atom": 1.5, "centre_eV": -8.07, "lower_mark_eV": -10.3, "upper_mark_eV": -2.7}, "Ge 4p": {"electrons_per_atom": 2.9, "centre_eV": -2.66, "lower_mark_eV": -6.9, "upper_mark_eV": -0.6}}, "states_at_the_fermi_level_per_eV_per_atom": 0.32, "mean_states_per_eV_per_atom_in_ranges_from_the_fermi_level": {"−1.5 to 0 eV": 0.41, "−0.3 to 0 eV": 0.33, "0 to 0.3 eV": 0.29, "0 to 1.5 eV": 0.37}, "shares_at_the_fermi_level_percent": {"Ge 4p": 49, "In 5p": 23, "Ba 5d": 12, "Ge 4s": 7, "In 5s": 5, "the rest": 4}, "states_at_the_fermi_level_per_eV_per_atom_of_its_element": {"Ba 5d": 0.19, "In 5s": 0.036, "In 5p": 0.18, "Ge 4s": 0.055, "Ge 4p": 0.39}}, "ground_state": {"method": "r²SCAN", "program": "our DFT code", "energy_above_hull_meV_per_atom": 44, "magnetic_order": "none"}, "notes_on_the_results": {"notes": ["Within 1.5 eV of the Fermi level the density of states, per eV and atom and averaged over about 0.1 eV, is highest (0.59) at +1.30 eV. Within 1.5 eV of the Fermi level it is lowest (0.28) at +0.25 eV.", "The remaining notes are on the crystal's structure and ground state.", "Another structure of this formula, one from Alexandria in space group P-3m1, lies 44 meV per atom below the crystal."]}, "run_times": {"this_property": ["Our DFT code, r²SCAN single point with density of states, 2 runs (5 atoms, 8×8×8 k-mesh, 15×15×15 k-mesh for the density of states): 74 to 75 s each on 4 vCPUs (Intel Xeon).", "Of these, the runs added for the analysis of the shells (methods run: r²SCAN) used 4.9 vCPU-minutes.", "Of these, the runs added for the analysis of the Fermi level (methods run: r²SCAN) used 5.0 vCPU-minutes.", "A calculation may also rest on runs that weren't added for it."]}}